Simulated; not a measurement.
{"formula": "K2PuCl5", "space_group": "Pnma", "property": "band gap", "method": {"name": "HSE06, without phonons or spin–orbit coupling", "program": "dft", "known_error": "We have no test on such magnets, and in our tests on four magnetic dioxides of actinides HSE06 missed the measured gap by 0.3 eV on average."}, "notes": ["Spin–orbit coupling, which is left out, splits a partly filled f shell, and may change this gap markedly.", "The remaining notes are on the crystal's structure and ground state.", "A partly filled 5f shell has several states in r²SCAN, and a calculation can end in one that is up to 0.1 eV per atom above the lowest, with another gap and another ranking of the magnetic orders.", "r²SCAN puts the filled 5f levels of plutonium too high and the empty ones too low, so the real gap may be much wider than r²SCAN's, as it was by 1.5 to 2 eV in our tests of three dioxides.", "r²SCAN+rVV10 can choose the wrong magnetic order, or give one to a crystal that really has none."], "caution": "The crystal's structure or ground state is in some doubt; see the notes after the results.", "values": {"band_gap_eV": 3.43, "gap_type": "direct", "valence_top_at": "Γ", "conduction_bottom_at": "Γ", "least_direct_gap_eV": 3.43, "band_gap_with_spin_orbit_eV": null}, "structure": {"cell": {"a": 12.495, "b": 8.747, "c": 7.839}, "sites": [["K", "8d", 0.1699, 0.0065, 0.0574], ["Pu", "4c", 0.0041, 0.25, 0.5703], ["Cl", "4c", 0.0063, 0.25, 0.928], ["Cl", "4c", 0.1851, 0.25, 0.3736], ["Cl", "4c", 0.2921, 0.25, 0.8376], ["Cl", "8d", 0.0778, 0.5413, 0.6706]], "relaxed_in": "r²SCAN+rVV10", "starting_structure": "a measured one from the Crystallography Open Database"}, "ground_state": {"method": "r²SCAN+rVV10", "program": "dft", "energy_above_hull_meV_per_atom": 0, "band_gap_eV": 0.93, "band_gap_with_spin_orbit_eV": 0.74, "magnetic_order": "ferromagnetic", "kind_of_order_is_decided_in_this_method": false}, "notes_on_the_results": {"notes": ["Both edges belong to the majority spin.", "HSE06 with spin–orbit coupling isn't set up here for magnets. The change that the coupling makes in r²SCAN+rVV10 would leave a gap of 3.24 eV, but what it does to this partly filled shell there needn't hold in HSE06.", "The remaining notes are on the crystal's structure and ground state.", "The ground state's moments on plutonium are the spins alone, without the orbital moments that spin–orbit coupling brings. The real moments on plutonium, and their order, may be quite different, or they may vanish.", "The magnetic order is undecided, since the lowest states are too close to rank with confidence.", "The ground state's band edges weren't searched for again with spin–orbit coupling, so its gap with that may be too wide."]}, "run_times": {"this_property": ["HSE06 single point with band energies, 2 runs (32 atoms, 8 k-points, bands at 5 k-points, spin-polarised): 12 to 13 min each on 32 vCPUs (AMD EPYC).", "PBEsol+U single point, 2 runs (32 atoms, 4 k-points, spin-polarised): 35 to 43 s each on 4 vCPUs (AMD EPYC).", "PBEsol+U search for the lowest filling of the orbitals (32 atoms, 4 k-points, spin-polarised, light settings): 5.5 min on 4 vCPUs (AMD EPYC).", "Together these used 14 vCPU-hours."]}}